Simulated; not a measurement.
{"formula": "NdMnAsO", "space_group": "P4/nmm", "property": "refractive index and optical absorption", "method": {"name": "r²SCAN by independent particles, moved to HSE06's gap, without excitons, local fields, phonons or spin–orbit coupling", "program": "our DFT code", "known_error": "We have no test on magnets or with 4f electrons held in the core, and in our tests on 54 other crystals with direct gaps over 1.2 eV, it missed the refractive index measured below the gap by 3% on average."}, "notes": ["In a magnet one shift for all transitions is crude, and those within an ion's own shell, which colour many such crystals, are missing. The 4f electrons of Nd are held in the core, so every transition from or to them is missing, and the real crystal can absorb light below these onsets.", "The onsets share the error of HSE06's gap. In our tests on 44 magnetic insulators of 3d metals, HSE06 missed the measured gap, mostly an edge of absorption, by 0.7 eV on average, and was usually too wide.", "Coordinates of k are in the reciprocal axes of the conventional cell.", "The remaining notes are on the crystal's structure and ground state.", "Nd is calculated as trivalent, with its 4f electrons held in the core, so their moment and levels are left out. Its PAW file is pslibrary's, regenerated with an added f projector that was set by agreement with VASP.", "r²SCAN can choose the wrong magnetic order, or give one to a crystal that really has none."], "caution": "Some of these results are doubtful; see the notes after them.", "values": {"refractive_index_at_long_wavelengths": 2.93, "electronic_permittivity": 8.58, "refractive_index_at_589_nm": 3.35, "refractive_index_at_589_nm_by_polarisation": {"across c": 3.45, "along c": 3.13}, "birefringence_at_long_wavelengths": 0.308, "birefringence_at_589_nm": 0.324, "abbe_number": null, "onset_of_direct_absorption_at_1_per_μm_eV": 1.75, "onset_above_band_gap_eV": 0.15, "onset_of_direct_absorption_at_10_per_μm_eV": 2.52, "direct_absorption_at_589_nm_per_μm": 6.4, "efficiency_of_an_ideal_solar_cell_0.5_μm_thick_by_direct_absorption_percent": 25.0}, "structure": {"origin_choice": 2, "cell": {"a": 4.066, "c": 8.962}, "sites": [["Nd", "2c", 0.25, 0.25, 0.3698], ["Mn", "2a", 0.75, 0.25, 0], ["As", "2c", 0.25, 0.25, 0.8308], ["O", "2b", 0.75, 0.25, 0.5]], "relaxed_in": "r²SCAN", "starting_structure": "a calculated one from the Materials Project"}, "ground_state": {"method": "r²SCAN", "program": "our DFT code", "energy_above_hull_meV_per_atom": 0, "magnetic_order_without_4f_moments": "antiferromagnetic"}, "notes_on_the_results": {"notes": ["Every transition is moved up by 0.51 eV, which makes the least direct gap 1.75 eV, as in HSE06. The band gap in HSE06 is 1.60 eV, and without phonons nothing is absorbed between the two.", "The transition across r²SCAN's least direct gap, at a point near k = (0, 0, 0.27), is allowed: its Kane energy 2|p|²/m is 2.38 eV, as a mean over polarisations (3.6 across c and 0.00 along c). That is summed over the 2 transitions within about 0.03 eV of the lowest.", "Some polarisation reaches 1 per μm at 1.75 eV, and at 2.04 eV all of them do, a spread of 0.29 eV. By axis, it is first reached at 1.75 eV across c and 2.04 eV along c.", "Up to 9 eV, the mean ε₂, smoothed, has peaks of 8.6 at 2.8 eV, 9.1 at 3.7 eV and 8.1 at 6.0 eV.", "Light of 589 nm lies above the direct gap, so the index there is the real part of a complex one, which we haven't tested and which can change fast with the wavelength. The mean index rises by 0.6695 from 656 to 486 nm, for an Abbe number of 3.5, which doesn't count, since the crystal absorbs at or near those wavelengths.", "Sunlight (AM1.5G) offers 25.5 mA/cm² above the band gap of 1.60 eV, of which a film 500 nm thick on a mirror, with no reflection at its front, absorbs 21.0 by direct transitions. With only the radiative loss of a perfect absorber with that gap, a film's efficiency would be 25.0%.", "The remaining notes are on the crystal's structure and ground state.", "Without a U, the gap in r²SCAN of a compound with moments on an open d shell can be several times too narrow."]}, "run_times": {"this_property": ["Our DFT code, HSE06 single point with band energies (8 atoms, 75 k-points, bands at 5 k-points, spin-polarised): 2.4 min on 16 vCPUs (AMD EPYC).", "Our DFT code, r²SCAN single point with independent-particle optics, 2 runs (8 atoms, 294 k-points, spin-polarised): 80 s (1 k-point for the optics, 32 empty bands) and 13 min (50 empty bands) on 4 vCPUs (AMD EPYC).", "Together these used 95 vCPU-minutes."]}}